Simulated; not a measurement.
{"material": "amorphous Al₇₉Hf₂₁ oxynitride with 46% N", "nominal_atomic_percent": {"Al": 34.28, "Hf": 9.11, "N": 26.04, "O": 30.57}, "how_its_cells_were_made": "The learned potential PET-MAD-S 1.6 cooled 6 melts of about 98 atoms (starting temperature 3800 to 4500 K) at 84 to 99 K/ps, with its pressure corrected to DFT's, to 45% of their starting temperature, and then to 300 K in a few ps. VASP, in r²SCAN+rVV10 without spin, then relaxed each glass's atoms and volume at 0 K. Springs kept the hot anions from pairing. So fast a quench leaves more disorder than a real glass has, and the composition may really crystallise or unmix.", "cell": "Number 3 of 6. One cell's values scatter about the glass's.", "atoms_in_the_cell": {"Al": 34, "Hf": 9, "N": 26, "O": 30}, "structure": {"method": "A learned potential's quench, last relaxed in r²SCAN+rVV10 by our DFT code.", "cubic_cell_side_angstrom": 10.475, "positions_angstrom": {"Al": [[6.27, 8.24, 4.84], [3.05, 4.87, 10.36], [9.1, 5.91, 1.7], [8.24, 5.66, 5.03], [4.92, 0.39, 5.04], [6.04, 3.75, 8.11], [5.34, 2.44, 3.18], [4.16, 5.36, 2.08], [9.24, 8.74, 2.05], [6.35, 5.8, 10.33], [3.17, 7.78, 4.63], [5.97, 6.46, 7.19], [7.43, 10.35, 3.86], [0.19, 2.25, 4.76], [8.56, 5.8, 8.55], [6.11, 1.11, 8.3], [2.93, 9.64, 10.4], [5.19, 5.59, 4.33], [9.17, 3.73, 10.35], [4.32, 2.21, 0.25], [7.18, 3.24, 1.37], [8.45, 0.4, 10.15], [0.97, 4.03, 8.16], [7.73, 2.78, 4.4], [6.31, 7.72, 2.03], [8.82, 3.12, 7.15], [0.54, 8.73, 0.0], [1.62, 7.23, 1.95], [9.52, 1.4, 2.09], [1.42, 9.78, 5.45], [3.08, 3.06, 4.4], [5.86, 8.79, 9.43], [1.73, 1.64, 10.46], [9.4, 8.49, 5.08]], "Hf": [[3.42, 1.83, 7.5], [0.59, 0.61, 7.84], [1.4, 3.75, 1.93], [3.86, 9.09, 7.22], [8.19, 9.21, 7.61], [3.3, 5.37, 6.9], [0.41, 7.46, 7.36], [0.54, 5.58, 4.64], [2.23, 0.27, 2.72]], "N": [[7.8, 4.88, 0.61], [0.83, 1.62, 1.67], [9.04, 7.52, 8.38], [6.95, 10.26, 9.3], [2.36, 0.13, 6.87], [8.3, 3.96, 5.66], [7.75, 9.28, 5.42], [2.78, 3.17, 0.52], [6.46, 1.35, 4.32], [9.63, 6.74, 5.68], [4.17, 9.31, 9.22], [4.37, 4.06, 3.49], [6.56, 6.44, 5.34], [5.01, 0.6, 6.9], [1.54, 2.31, 8.64], [1.99, 8.92, 1.31], [9.6, 4.22, 8.57], [5.11, 6.67, 2.84], [4.92, 2.45, 8.99], [6.78, 5.43, 8.56], [4.64, 8.92, 5.25], [3.76, 1.38, 3.79], [1.3, 3.62, 4.06], [10.34, 9.34, 6.52], [2.43, 5.64, 1.44], [8.55, 2.1, 0.59]], "O": [[3.06, 3.24, 6.18], [2.19, 7.97, 6.24], [3.65, 6.1, 5.11], [2.39, 4.99, 8.77], [10.29, 4.49, 1.02], [5.14, 4.57, 6.85], [5.64, 2.33, 1.38], [10.39, 7.26, 1.25], [6.38, 8.18, 7.78], [9.22, 0.36, 8.55], [3.34, 0.74, 0.71], [0.98, 0.74, 4.4], [1.23, 7.9, 9.09], [1.7, 6.84, 3.71], [9.49, 9.55, 0.42], [8.52, 10.44, 2.47], [4.8, 5.08, 0.33], [9.35, 5.44, 3.43], [6.38, 9.07, 3.16], [6.15, 7.56, 0.22], [10.11, 8.73, 3.55], [1.14, 5.22, 6.68], [4.27, 6.91, 7.62], [2.36, 9.25, 4.03], [8.05, 7.39, 2.05], [6.98, 3.6, 3.06], [1.34, 10.43, 9.72], [10.21, 2.13, 6.52], [9.25, 2.16, 3.69], [7.3, 2.47, 7.86]]}}, "density": {"method": "The volume that VASP's r²SCAN+rVV10 gave after the learned potential's quench.", "known_error": "It was 4% from the measured density (root mean square) in 45 oxide glasses and dense films.", "g_per_cm3": 4.87}, "thermal_conductivity": {"method": "Calculated by the harmonic theory of Allen and Feldman, in r²SCAN+rVV10 without spin, by our plane-wave PAW DFT code. That relaxed the cell's atoms again at its volume, to 0.003 eV/Å, and found its force constants by perturbation theory, at 500 eV and Γ. They were interpolated to 4×4×4 wavevectors, with the long-ranged forces of the Born charges. A mode's diffusivity sums its couplings to the others by the heat flux, and we gave that sum's delta function a Gaussian's standard deviation of 1.5 meV, which is four spacings of the lower half of the modes. The modes have Bose–Einstein statistics, and the structure is frozen at every temperature. Anharmonicity, the long free paths of sound waves, any electrons' heat and a film's interfaces are left out.", "known_error": "It usually reads low, and it failed its check on films. For about 55 bulk oxide glasses at room temperature, it gave a median 0.8 of the measured value, and 0.65 to 1.1 for eight in ten. About a quarter of those were measured as diffusivities, which we multiplied by our own heat capacities. For 19 oxide and nitride films the median was 0.8 too, but that range was 0.5 to 1.6, and it predicted the changes between one laboratory's films no better than assuming none. In–Zn and In–Ga–Zn oxides read 0.45 to 0.75, and no oxide of Hf or Zr could be checked. Other temperatures are nearly unchecked, and the cold values can be much lower still, as Si₃N₄'s was at 100 K.", "at_300_k_w_per_m_k": 1.06, "along_x_y_and_z_at_300_k_w_per_m_k": [1.09, 1.1, 1.0], "by_temperature_w_per_m_k": {"100 K": 0.396, "150 K": 0.631, "200 K": 0.819, "250 K": 0.96, "300 K": 1.06, "400 K": 1.2, "500 K": 1.27, "600 K": 1.32}}, "dielectric_response": {"method": "Perturbation theory in r²SCAN+rVV10 by our DFT code, on a shifted 2×2×2 mesh, with the ions' part from the harmonic modes at Γ. One soft mode can dominate that part in a cell.", "known_error": "These weren't themselves checked against measurements. In 356 oxide cells both constants were a median 2% above those of a method in VASP, whose static constant erred by about 25% against measured oxides. That one was 1.6 to 1.8 times too high for five of nine films with much La or Zr, and only 0.4 to 0.6 of the four highest measured constants, those of Nb₂O₅, SrTa₂O₆, LaLuO₃ and a bismuth borate.", "electronic_dielectric_constant": 4.03, "static_dielectric_constant": 11.9, "mean_born_charges_e": {"Al": 2.72, "Hf": 4.36, "N": -2.55, "O": -2.18}}, "run_times": ["r²SCAN+rVV10 relaxation, perturbation theory with a field and Allen–Feldman sums in our DFT code (99 atoms): 474 s on 16 vCPUs (AMD EPYC)."]}